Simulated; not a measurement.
{"formula": "Ra2CaNpO6", "space_group": "C2/m", "property": "magnetic ground state among collinear orders", "method": {"name": "r²SCAN+U (U = 1 eV on Np)", "program": "dft", "known_error": "Our tests don't give its error for the magnetic order of a compound of Np or Pu, and it can choose the wrong order, or give one to a crystal that really has none."}, "notes": ["The moments are spins alone, and a site's is that within a sphere whose radius is about 0.4 of its atom's shortest bond.", "A label such as O1 counts that element's sites, in the structure's order.", "The values with spin–orbit coupling rest on a further run, with no atom moved and the spins started along c. All the others leave it out. A small change in an actinide's spin doesn't show that the coupling matters little.", "Nearly all the compounds of Ra from which the hull is built are copies of like elements' compounds, so a missing competing phase is likelier than usual.", "The moments on neptunium are the spins alone, without the orbital moment, which opposes the spin and is usually as large or larger. The real moments on neptunium, and their order, may be quite different, or they may vanish.", "With spin–orbit coupling a gap in r²SCAN+U is usually too narrow, so it needn't be nearer the real one than the gap without."], "caution": "Some of these results are doubtful; see the notes after them.", "structure": {"cell": {"a": 10.71, "b": 6.178, "c": 6.208, "beta": 125.39}, "sites": [["Ra", "4i", 0.25, 0, 0.7489], ["Ca", "2a", 0, 0, 0], ["Np", "2d", 0, 0.5, 0.5], ["O", "4i", 0.2645, 0, 0.2265], ["O", "8j", 0.0196, 0.2637, 0.2846]], "relaxed_in": "r²SCAN+U (U = 1 eV on Np)", "starting_structure": "a guess, made by putting other elements into another crystal's structure, with its cell estimated from like compounds, by learned potentials and a fit to DFT's volumes"}, "values": {"magnetic_order": "antiferromagnetic", "kind_of_order_is_decided_in_this_method": true, "net_moment_μB_per_formula_unit": 0.0, "site_moments_μB": {"Np": [1.05, -1.05], "O1": [0.05, -0.05], "O2": [0.05, -0.05]}, "with_spin_orbit": {"sizes_of_spin_moments_μB": {"Np": 0.98}}, "without_it_on_the_same_k_points": {"sizes_of_spin_moments_μB": {"Np": 1.05}}, "list_of_orders": [{"order": "the ground state's order (spins opposed in 2/5 of the Np–Np pairs at 6.18 Å and all at 6.21 Å)", "energy_meV_per_magnetic_atom": -0.4}, {"order": "spins opposed in 3/5 of the Np–Np pairs at 6.18 Å and none at 6.21 Å", "energy_meV_per_magnetic_atom": -0.4}, {"order": "spins opposed in 2/5 of the Np–Np pairs at 6.18 Å and none at 6.21 Å", "energy_meV_per_magnetic_atom": -0.1}, {"order": "spins opposed in 3/5 of the Np–Np pairs at 6.18 Å and all at 6.21 Å", "energy_meV_per_magnetic_atom": 0.0}, {"order": "parallel spins", "energy_meV_per_magnetic_atom": 0}]}, "ground_state": {"method": "r²SCAN+U", "program": "dft", "energy_above_hull_meV_per_atom": 0}, "notes_on_the_results": {"notes": ["By their coarse meshes of k-points, the list's energies can be several meV off.", "The lowest orders that were compared lie within 1 meV per magnetic atom of each other, so in this method the crystal would order only below about 10 K, if at all, unless other pairs of spins couple more strongly.", "The crystal's relaxation began in space group P2_1/c with 20 atoms in the primitive cell, and ended within 0.03 Å of the higher symmetry of space group C2/m.", "Spins are opposed in 2/5 of the Np–Np pairs at 6.18 Å and in all at 6.21 Å. The spins form alternating (001) layers, 5.1 Å apart. With its spins parallel, the net moment is 1.00 μB per formula unit, which counts the spin outside the spheres too.", "This is the lowest state found from nine collinear starts. The list's distances and energies, per Np, are from rougher runs with fewer k-points, on the structure relaxed from parallel spins. With the two compared states relaxed and with the full k-points, this state lies 0.5 meV per Np below parallel spins. The list leaves out further states, from 0.0 up.", "The electrons with a U may settle in several states, and this is the lowest that a search found in this cell."]}}